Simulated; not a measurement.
{"formula": "CaZnSi", "space_group": "P6_3/mmc", "property": "surface energy and work function", "of": {"face": "(1 0 -1 2)", "termination": "ZnSi, with 2 Ca at 0.45 Å beneath it as cut"}, "method": {"name": "r²SCAN on a slab", "program": "dft", "known_error": "In our r²SCAN tests, work functions were 0.2 eV too low on average and up to 0.7 (37 faces of 16 crystals), and five elements' mean surface energies within 21% of measurement; compounds' are untested."}, "notes": ["The surface stress is rough: in our test on one face of a metal, it went from 0.8 to 1.9 N/m with the mesh and the thickness.", "The cut breaks 13.0 Ca–Si (3.19 Å), 13.0 Ca–Zn (3.19 Å) and 4.3 Zn–Si (2.42 Å) bonds per nm², for the two new faces together.", "The slab is bare and stoichiometric. A learned potential (PET-OMat) chose its cut and starting positions, from which r²SCAN relaxed it. A reconstruction may have been missed, and no other thickness was tried."], "caution": "The crystal's structure or ground state is in some doubt; see the notes after the results.", "values": {"surface_energy_J_per_m2": 1.05, "work_function_eV": 3.8, "tensile_surface_stress_averaged_over_directions_N_per_m": 0.2, "outer_atoms_move_out_from_slab_middle_A": {"Zn": -0.15, "Si": -0.12}}, "structure": {"cell": {"a": 4.195, "c": 8.285}, "sites": [["Ca", "2a", 0, 0, 0], ["Zn", "2c", "1/3", "2/3", 0.25], ["Si", "2d", "1/3", "2/3", 0.75]], "relaxed_in": "r²SCAN", "starting_structure": "a calculated one from the Materials Project", "slab": {"atoms": 30, "thickness_A": 13.7, "surface_cell": {"a": 4.19, "b": 11.02, "gamma": 90.0}}}, "ground_state": {"method": "r²SCAN", "program": "dft", "energy_above_hull_meV_per_atom": 0, "magnetic_order": "none"}, "notes_on_the_results": {"notes": ["The remaining notes are on the crystal's structure and ground state.", "Learned potentials relaxed some other structures of this formula and put them higher, and DFT didn't calculate them, so one may still be lower."]}, "run_times": {"this_property": ["The learned potential PET-OMat, first guess at the structure, which DFT may not use (6 atoms): 8 s on 4 vCPUs (Intel Xeon).", "The learned potential PET-OMat, screening and relaxations of candidate slabs, 3 runs (at most 112 atoms): from 28 s (1 face) to 3.7 min (13 faces) on 16 vCPUs (Intel Xeon), summing to 5.1 min.", "r²SCAN relaxation in a fixed cell, 5 runs (cell with vacuum, 5 steps): from 14 s (12 atoms, 81 k-points) to 55 s (24 atoms, 45 k-points) on 16 vCPUs (AMD EPYC), summing to 3.0 min.", "r²SCAN single point, 5 runs: from 20 s (12 atoms, 832 k-points) to 49 s (24 atoms, 91 k-points, cell with vacuum) on 16 vCPUs (AMD EPYC), summing to 3.2 min.", "r²SCAN single point, 4 runs: from 11 s (6 atoms, 1,352 k-points) to 53 s (6 atoms, 1,560 k-points) on 4 vCPUs (AMD EPYC), summing to 2.4 min.", "Together these used 3.2 vCPU-hours.", "These runs were for 5 cuts of its faces together."]}}